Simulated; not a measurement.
{"what": "One Ar atom of 25 eV hits bare Ru(0001), along the normal, as an ion from a plasma would", "aimed_at": "a point 0.1 Å from the highest Ru atom", "series": "Other records change one of the energy, the projectile, the angle, the aim and the surface.", "method": "Born–Oppenheimer dynamics on r²SCAN forces from plane-wave PAW DFT in VASP, at a cutoff of 400 eV, with the PAW files Ru_sv_GW and Ar_GW, the Γ point, Gaussian smearing of 0.2 eV and no dipole correction. Our script moved the atoms by velocity Verlet, with a varying time step. The slab was relaxed in r²SCAN, to forces of 0.02 eV/Å, and starts at rest, with no thermal or zero-point motion. The Ar arrives as a neutral atom with 25 eV far from the surface, and stands for an ion that has been neutralised on its way in. The atoms at the slab's back are on weak springs, with friction and a mass of at least 16 daltons, so that they take up the shock as a deep solid would. Atoms over 5.3 Å to the side of the first contact have a weaker friction, which takes up what would have spread sideways, unless the projectile has touched them or they're off their sites. Spin-polarised states are tried as atoms come loose, but only for H and for those with two or more unpaired electrons when free, and not always for fast ones, which can be taken out from 1 Å beyond a bond's length. If a trial's state is lower, and the atom or group that gains the moment is loose, that gets the difference back as motion, having been pulled back by too high a state. Otherwise the difference is lost. Whatever comes clear of the slab is taken out of the cell, and its energy is corrected for the rest of its way by calculating it and the slab apart. The run ends 60 fs after the last atom had 1 eV or was on its way out, or at a limit of time or steps. It goes on for up to 510 fs after the hardest collision while a halogen, or a projectile heavier than He, is driven in and most of the energy is potential, since it may then rebound. This one first stopped at 145 fs, and was continued in case a displaced atom had been slow only at its turning point. If a bond has changed, an atom other than H is over 2 Å from its place, or the slab has gained or lost an atom, it's then relaxed with its back held, which is a sudden quench.", "surface": "The slab was cut from the bulk crystal, with 5 atomic layers. The lowest 2 are held at the bulk's places. For this impact it was repeated sideways, to 2.33 times the area. The cell is Ru₁₄₀, over 176 Å², and 8.4 Å thick. Here only 28 atoms count as its back, and the rest are free.", "known_errors": "This is one trajectory, and no yield or mean. The first collision changes smoothly with the aim and the energy, but what leaves and what damage stays can change wholly with a shift of a few tenths of an Å, as a real surface's vibrations would bring. The surface is undamaged, where one under a plasma is soon disordered. The electrons stay in their ground state, so an ion's neutralisation energy and any heating of the electrons are left out. The usual cells' sizes and frictions were tested with the learned potential NEP89 and a ZBL repulsion, on 780 impacts of Ar at 25 to 75 eV on 13 surfaces, against cells of about 800 to 1,500 atoms, which for the amorphous ones were wider but no deeper. The projectile's fate was the same in 97%, and the energy that it kept differed by a mean 0.4% of the impact's. Where either cell lost an atom off its top, both lost as many in about 70%. The counts of broken bonds differed by 28% of their mean. In r²SCAN this method passed our check against measured scattering and trapping of noble gases on Pt and W, which doesn't test damage or sputtering. For Xe of 4 to 14 eV on Pt(111), the 89 of 96 trajectories that left at the measured angles lost a mean 47% of their energy, against 53% measured at 800 K (Rettner, Barker and Bethune, Phys. Rev. Lett. 67, 2183 (1991), read off a later replot). Their mean error was 11% of the loss, and 34% of its larger changes, of which 94% had the right sign. That met the mark that we had set beforehand. Of He atoms of 8, 15 and 25 eV on W(100), in a narrower cell of 64 atoms with the c(2×2) reconstruction, 0 of 32, 4 of 32, 9 of 32 weren't reflected, which a thin slab and a short run overstate, against 1%, 6%, 20% measured (van Gorkum and Kornelsen, Radiat. Eff. 52, 25 (1980)). That met the mark that we had set beforehand.", "depths": "Depths count down from the host's top, which is the highest atom of its own elements in the slab at rest, outside any loose molecule, and are negative above that. Bonds are judged by distance.", "first_atoms_near_the_line_of_flight_in_r²SCAN": [{"atom": "Ru", "depth_Å": 0.0, "off_the_line_by_Å": 0.1, "bonded_to": "9 Ru", "its_shortest_bond_Å": 2.57, "Bader_charge_e": -0.06}, {"atom": "Ru", "depth_Å": 2.05, "off_the_line_by_Å": 1.48, "bonded_to": "12 Ru", "its_shortest_bond_Å": 2.57, "Bader_charge_e": 0.07}, {"atom": "Ru", "depth_Å": 2.05, "off_the_line_by_Å": 1.54, "bonded_to": "12 Ru", "its_shortest_bond_Å": 2.57, "Bader_charge_e": 0.07}, {"atom": "Ru", "depth_Å": 2.05, "off_the_line_by_Å": 1.65, "bonded_to": "12 Ru", "its_shortest_bond_Å": 2.57, "Bader_charge_e": 0.07}], "outcome_in_r²SCAN": "The Ar is reflected, and keeps 7.12 eV (28.5% of its energy). Nothing else leaves within 584 fs. No bond is left broken or new.", "the_trajectory_in_r²SCAN": {"fs": 584, "steps": 135, "the_projectile's_greatest_depth_Å": -1.37, "its_closest_approaches_Å": {"Ru": 1.48}, "what_came_clear": [{"what": "Ar", "through": "the top", "clear_after_fs": 80, "kinetic_energy_far_away_eV": 7.12, "degrees_from_the_normal": 10, "turned_by_degrees": 170, "cost_of_the_rest_of_its_way_when_taken_out_eV": 0.03}], "greatest_kinetic_energy_of_one_of_the_slab's_atoms_eV": {"Ru": {"in_the_trajectory": 14.89, "from_a_head-on_collision_of_two_free_atoms": 20.3}}, "where_the_energy_is_at_the_end_eV": {"the_motion_of_all_that_left": 7.12, "the_motion_of_all_that_stayed": 4.28, "potential_energy": 5.79, "taken_up_by_friction": 8.09, "lost_by_the_total's_error": -0.29}, "some_steps": {"columns": ["fs", "the projectile's depth, Å", "its kinetic energy, eV", "its nearest atom, Å", "the slab's kinetic energy, eV", "the potential energy, eV"], "rows": [[1.2, -4.12, 25.03, "Ru 4.12", 0.0, -0.03], [7.1, -3.47, 24.99, "Ru 3.47", 0.0, -0.04], [13.0, -2.82, 24.88, "Ru 2.82", 0.0, 0.07], [19.0, -2.17, 23.81, "Ru 2.17", 0.0, 1.11], [25.5, -1.54, 10.96, "Ru 1.57", 0.89, 13.08], [28.4, -1.39, 1.62, "Ru 1.48", 4.69, 18.84], [41.8, -1.85, 6.22, "Ru 2.61", 12.11, 6.9], [53.3, -2.5, 7.01, "Ru 3.47", 8.34, 9.89], [64.5, -3.14, 7.15, "Ru 3.91", 10.53, 7.54], [75.5, -3.77, 7.15, "Ru 4.39", 7.95, 10.14], [121.4, null, null, null, 3.63, 14.3], [583.9, null, null, null, 4.28, 5.79]]}}, "the_hardest_collision": {"about": "The step with the greatest force on the projectile, before anything had left. Its potential energy counts from the slab at rest and the projectile far away, and is a single point in each method on r²SCAN's structures. ", "fs": 28.4, "depth_Å": -1.39, "nearest_atom": "Ru", "distance_Å": 1.48, "r²SCAN_force_eV_per_Å": 72.7, "the_projectile's_kinetic_energy_eV": 1.62, "potential_energy_eV": {"r²SCAN": 18.84, "r²SCAN+rVV10": 18.62, "PBEsol": 18.06, "RPBE": 19.59}, "the_methods'_spread": "1.53 eV, which is 6% of the impact's energy"}, "starting_structure": {"about": "36 atoms at and beneath the first contact, relaxed in r²SCAN. All places are in Cartesian Å, with x and y from the aim, and z from the host's top. The line of flight crosses x = y = 0 at z = 0.00.", "cell": [[9.343, -10.788, 0.0], [14.014, 2.697, 0.0], [0.0, 0.0, 22.4]], "atoms": ["Ru -0.09 -0.03 0.00", "Ru 2.24 1.31 0.00", "Ru 2.24 -1.38 0.00", "Ru -0.09 2.66 0.00", "Ru -0.09 -2.73 0.00", "Ru -2.43 1.31 0.00", "Ru -2.43 -1.38 0.00", "Ru 4.58 -0.03 0.00", "Ru 2.24 4.01 0.00", "Ru 2.24 -4.08 0.00", "Ru -2.43 4.01 0.00", "Ru -2.43 -4.08 0.00", "Ru -4.77 -0.03 0.00", "Ru 4.58 2.66 0.00", "Ru 4.58 -2.73 0.00", "Ru -0.09 5.36 0.00", "Ru -0.09 -5.43 0.00", "Ru 0.68 1.31 -2.05", "Ru 0.68 -1.38 -2.05", "Ru -1.65 -0.03 -2.05", "Ru 3.02 -0.03 -2.05", "Ru -1.65 2.66 -2.05", "Ru -1.65 -2.73 -2.05", "Ru 3.02 2.66 -2.05", "Ru 0.68 4.01 -2.05", "Ru 3.02 -2.73 -2.05", "Ru 0.68 -4.08 -2.05", "Ru -3.99 1.31 -2.05", "Ru -3.99 -1.38 -2.05", "Ru -0.09 -0.03 -4.20", "Ru 2.24 1.31 -4.20", "Ru 2.24 -1.38 -4.20", "Ru -0.09 2.66 -4.20", "Ru -0.09 -2.73 -4.20", "Ru -2.43 1.31 -4.20", "Ru -2.43 -1.38 -4.20"]}, "run_times": ["a relaxation in VASP, with no result: 5,925 s on 32 vCPUs (AMD EPYC).", "r²SCAN relaxation in VASP (140 atoms): 9,055 s on 32 vCPUs (Intel Xeon).", "single points of a free atom or molecule in VASP, in several spin states (r²SCAN) (1 atoms): 32 s on 16 vCPUs (AMD EPYC).", "a leg of a r²SCAN trajectory in VASP, 7 runs (141 atoms): 4,984 to 12,697 s each on 32 vCPUs (AMD EPYC).", "r²SCAN relaxation in VASP, after an impact (140 atoms): 7,046 s on 32 vCPUs (AMD EPYC).", "single points in VASP (r²SCAN, r²SCAN+rVV10, PBEsol, RPBE), 2 runs (140 to 141 atoms): 2,760 to 3,000 s each on 32 vCPUs (AMD EPYC).", "single points of a free atom or molecule in VASP, in several spin states (r²SCAN, r²SCAN+rVV10, PBEsol, RPBE) (1 atoms): 54 s on 16 vCPUs (AMD EPYC).", "r²SCAN single point in VASP, with Bader's charges by critic2 (140 atoms): 2,023 s on 32 vCPUs (AMD EPYC)."]}